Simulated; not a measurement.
{"formula": "C22H12N4", "space_group": "P-1", "property": "point defect", "of": {"defect": "H vacancy", "site": ["H", "2i", 0.0577, 0.4215, 0.1607]}, "method": {"name": "r²SCAN+rVV10 supercell at one k-point, searched from several starting structures in PBEsol, corrected for its size, and set against HSE06's band edges", "program": "VASP 6.6.1, with our DFT code for the band edges and the permittivity, and pydefect 0.10.1 for the correction"}, "caution": "Some of these results are doubtful; see the notes after them.", "structure": {"cell": {"a": 7.247, "b": 7.76, "c": 8.064, "alpha": 84.72, "beta": 79.99, "gamma": 61.5}, "sites": [["C", "2i", 0.0041, 0.446, 0.4311], ["C", "2i", 0.0379, 0.715, 0.5348], ["C", "2i", 0.0518, 0.5041, 0.2647], ["C", "2i", 0.085, 0.7674, 0.372], ["C", "2i", 0.0907, 0.6618, 0.2362], ["C", "2i", 0.3049, 0.9452, 0.9512], ["C", "2i", 0.386, 0.8386, 0.7994], ["C", "2i", 0.3908, 0.6535, 0.8077], ["C", "2i", 0.4392, 0.1051, 0.6504], ["C", "2i", 0.4461, 0.9171, 0.6507], ["C", "2i", 0.4893, 0.1855, 0.505], ["H", "2i", 0.0312, 0.7954, 0.6406], ["H", "2i", 0.0577, 0.4215, 0.1607], ["H", "2i", 0.1208, 0.8886, 0.3461], ["H", "2i", 0.1281, 0.7045, 0.1084], ["H", "2i", 0.3935, 0.1835, 0.7671], ["H", "2i", 0.4832, 0.3277, 0.5062], ["N", "2i", 0.2327, 0.0353, 0.0741], ["N", "2i", 0.3911, 0.5035, 0.8181]], "relaxed_in": "r²SCAN+rVV10", "starting_structure": "a measured one from the Crystallography Open Database"}, "values": {"stable_charges": null, "transition_levels": null, "formation_energy_with_fermi_level_at_valence_band_top_eV": null, "formation_energy_with_fermi_level_in_mid_gap_eV": null}, "ground_state": {"method": "r²SCAN+rVV10", "program": "our DFT code", "energy_above_hull_meV_per_atom": 319, "magnetic_order": "none"}, "notes_on_the_results": {"notes": ["Charges from +3 to −1 were calculated, in a supercell of 114 atoms whose images lie 10.7 Å apart. There, at one mean-value k-point, away from Γ, VASP relaxed nine defect structures with PBEsol, and then, with r²SCAN+rVV10, the best at each charge that the defect held. A relaxation stops, often at its first step in the second functional, once it is predicted to gain under 4 meV more in the first or 8 meV in the second, and that gain is counted. One that runs out of steps may have up to 50 meV left. The size correction (after Kumagai and Oba) uses a static permittivity of 3.1 to 6.1 by axis. Of three sites it is on the one that is lowest at a charge of +1, by 0.00 and 0.35 eV in PBEsol. Its other charges were started only there, and on another site its levels may differ. Of the six sites that H has, only three were calculated.", "The band edges are HSE06's, by our DFT code, 1.1 eV apart. Aligned by the mean electrostatic potential, HSE06's valence-band top lies 0.27 eV below r²SCAN+rVV10's, and its conduction-band bottom 0.24 eV above r²SCAN+rVV10's, whose gap is 0.57 eV with the supercell's settings. Unless it is said below, a deep level stays put while those edges move, so its depth changes by that edge's shift.", "The defect's levels aren't settled, since at a charge of +3, +2 and −1 the whole cell rearranged. Started from the same rearrangement, the perfect supercell gains nothing that matters in PBEsol, so the rearrangement is the defect's own, and reaches too far for this cell.", "The study goes on without counting those runs of the defect, so none of the numbers below is settled. That leaves no calculated state at a charge of +3, +2 and −1, though one there may be stable. It may lie far lower, so any formation energy below may be far too high, and any charge beyond those that were calculated is a guess. The states that are counted give no level in the gap.", "At a charge of 0, with one unpaired electron and 67% of the atoms' spin on one C, its nearest C (at first 1.08 Å away) moves about 0.05 Å outwards.", "Formation energy, not settled: 2.34 eV with the Fermi level in mid-gap (2.34 eV at the valence-band top and 2.34 eV at the conduction-band bottom), with a chemical potential, counted from the element at 0 K, of −0.32 eV for H, in equilibrium with elemental C, solid NH₃ from the Materials Project and solid CH₄ from the Materials Project. By these energies the crystal can't form from H₂ and N₂ at 1000 K and 1 bar (−0.71 eV for H and −1.03 eV for N), so, of the growths that its competing phases allow, the one that needs the least of those gases is taken, whether or not it is the best. These energies put the crystal 319 meV per atom above its competing phases of other formulas, so it is taken as level with them, which narrows the chemical potentials' range or fixes them.", "At a charge of +3, +2 and −1 at least one starting structure didn't settle, or rearranged the whole cell, and is left out.", "The remaining notes are on the crystal's structure and ground state.", "In our tests on crystals of molecules, so narrow a gap in r²SCAN+rVV10 was typically 25 to 40% narrower than HSE06's, which may itself be too narrow."], "on_the_method": {"known_error": "This sort of defect wasn't checked systematically, but donors' levels deeper than 0.1 eV were 0.4 eV from measured ones on average, and anion vacancies' 0.6 eV; formation energies were 0.5 eV off for Schottky and Frenkel pairs, nearly all in halides, and a like calculation of neutral oxygen vacancies was 0.8 eV off."}}, "run_times": {"this_property": ["Our DFT code, r²SCAN single point, 2 runs (38 atoms): 5 s (36 k-points) and 9 s (120 k-points) on 16 vCPUs (AMD EPYC).", "Our DFT code, r²SCAN single point with band energies, 3 runs (38 atoms): from 12 s (48 k-points, bands at 4 k-points) to 20 s (64 k-points, bands at 204 k-points) on 16 vCPUs, summing to 45 s.", "Our DFT code, HSE06 single point with band energies (38 atoms, 48 k-points, bands at 2 k-points): 3.0 min on 32 vCPUs (Intel Xeon).", "Our DFT code, r²SCAN DFPT Γ-point phonons, permittivity and Born charges with their ground state (38 atoms, 120 k-points, further k-points of its own for the field's response): 5.1 min on 16 vCPUs (Intel Xeon).", "pydefect, finite-size charge corrections, 10 runs: 2 to 3 s each on 4 vCPUs, summing to 22 s.", "Its runs, timed or not, include those on the perfect crystal, and any on an element, but not those behind its hull of competing phases."]}}